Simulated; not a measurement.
{"formula": "ZrTiCo11", "space_group": "Imm2", "property": "magnetic ground state among collinear orders", "method": {"name": "r²SCAN", "program": "dft", "known_error": "On metals of V to Ni other than oxides and halides in our tests, it told rightly whether a magnet has a net moment or is an antiferromagnet in 82 of 96, made strong magnets' net moments 14% too large on average, and gave moments to 13 of 22 that have no magnetic order. Its competing phases and elements may have used any of our builds. Put on one zero, their energies agreed within 0.13 meV per atom in nine of ten, but about one magnetic run in fifty ended in another state."}, "notes": ["The moments are spins alone, and a site's is that within a sphere whose radius is about 0.4 of its atom's shortest bond.", "A label such as Co1 counts that element's sites, in the structure's order.", "Moments that are too large can reverse the polarisation's sign, as they do in iron.", "r²SCAN puts the magnetic metals Cr, Fe and Co too low in energy beside many of their compounds, so one that has been made can seem unstable, most of all where that element is among its competing phases.", "In our tests r²SCAN made most magnetic metals' net moments too large, a few by over half. A weak moment can be several times too large, and even a large one may not be real."], "caution": "Some of these results are doubtful; see the notes after them.", "structure": {"cell": {"a": 4.61, "b": 8.248, "c": 8.26}, "sites": [["Zr", "2a", 0, 0, 0], ["Ti", "2a", 0, 0, 0.3735], ["Co", "2a", 0, 0, 0.662], ["Co", "2b", 0, 0.5, 0.286], ["Co", "2b", 0, 0.5, 0.7226], ["Co", "4d", 0, 0.2819, 0.5095], ["Co", "4d", 0, 0.3566, 0.0092], ["Co", "8e", 0.2482, 0.2461, 0.7554]], "relaxed_in": "r²SCAN", "starting_structure": "a calculated one, made by putting other elements into a structure from the Materials Project or the Crystallography Open Database and relaxing it with the learned potential PET-OMat"}, "values": {"magnetic_order": "ferromagnetic", "kind_of_order_is_decided_in_this_method": true, "net_moment_μB_per_formula_unit": 17.63, "magnetisation_T": 1.31, "site_moments_μB": {"Zr": -0.33, "Ti": -0.48, "Co1": 1.77, "Co2": 1.81, "Co3": 1.7, "Co4": 1.8, "Co5": 1.97, "Co6": 1.87}, "spin_polarisation_at_fermi_level_percent": -40, "list_of_orders": [{"order": "parallel spins", "energy_meV_per_magnetic_atom": 0}, {"order": "spins opposed in none of the Co6–Co6 pairs at 2.29 Å, none of the Co4–Co6 pairs at 2.35 Å, all at 2.41 Å and none of the Co5–Co6 pairs at 2.49 Å", "energy_meV_per_magnetic_atom": 106}, {"order": "spins opposed in none of the Co6–Co6 pairs at 2.29 Å, none of the Co4–Co6 pairs at 2.35 Å, none at 2.41 Å and all of the Co5–Co6 pairs at 2.49 Å", "energy_meV_per_magnetic_atom": 111}, {"order": "spins opposed in all of the Co6–Co6 pairs at 2.29 Å, half of the Co4–Co6 pairs at 2.35 Å, half at 2.41 Å and half of the Co5–Co6 pairs at 2.49 Å", "energy_meV_per_magnetic_atom": 233}]}, "ground_state": {"method": "r²SCAN", "program": "dft", "energy_above_hull_meV_per_atom": 26}, "notes_on_the_results": {"notes": ["By their coarse meshes of k-points, the list's energies can be several meV off.", "The polarisation is averaged over about 0.1 eV, and is negative since it favours the minority spin.", "The opposed moments on Zr and Ti are too small to count in the order's name, and over 0.5 μB they would make it ferrimagnetic.", "This is the lowest state found from 48 collinear starts. The list's distances and energies, per Co, are from rougher runs with fewer k-points, on the structure relaxed from parallel spins. With the two compared states relaxed and with the full k-points, the best other state lies 91 meV per Co higher. The list leaves out further states, from +132 up."]}}